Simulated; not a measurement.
{"material": "amorphous SiO₂/largely crystalline HfO₂ with an oxide layer of 50% Gd and 50% Sm, at 3.6×10¹⁴ cations/cm²", "family": "thinner and thicker dipole layers between amorphous silica and largely crystalline hafnia", "design": {"dopant": "Sm", "codopant": "Gd", "share": 50, "cations": 4}, "added_cations_1e14_per_cm2": {"Gd": 1.81, "Sm": 1.81}, "method": "Learned potentials made this structure. NEP89 quenched the two films, and PET-MAD relaxed them, and then, with every mass set to 25 u, melted the middle of the stack at 5000 K, held it at 3200 K for 4.5 ps, cooled it to 1400 K in 9 ps and then to 100 K, and relaxed it. r²SCAN in VASP at 420 eV (PAW, Γ point, dipole correction) then relaxed it for up to 12 steps, towards 0.12 eV/Å. Atoms tagged 0 stayed where the potentials put them, and those tagged 2 moved as one body. A threshold shift is the vacuum step of a blank, which is the same stack with a layer of HfO₂, less this stack's. The learned potential is poor for open 4f shells, so it melted Y in place of Gd, and only the DFT relaxation tells the two apart. There Gd is trivalent, with its 4f electrons held in the core, so their levels are left out of the gap. The learned potential is poor for open 4f shells, so it melted Y in place of Sm, and only the DFT relaxation tells the two apart. There Sm is trivalent, with its 4f electrons held in the core, so their levels are left out of the gap. Our DFT code has no PAW file of Eu, Gd or Yb with 4f in the core, so VASP calculated these cells. The undoped ones are our DFT code's. The blank's layer has as many cations as this one. What HSE06 adds to the blank is taken from a blank with eight. No cell was tested for whether bonds still join the silica to the hafnia.", "check_against_measurements": "At this dose the method failed its check. With La, Al and Y, mean shifts from the blank were 0.165 V off, where predicting no shift gives 0.166, though the three came out in the measured order. From the stack with no layer, which wasn't the check's zero, they were 0.05 V off. The measured values were interpolated or scaled from other doses, and the other elements and quantities are unchecked at this one. Measured with Gd alone, in other stacks: about −0.35 V from a cap of unknown dose, though +0.11 V without the gate's silicon overlayer (Caraveo-Frescas et al., Applied Physics Letters, 2012). No measured shift was compared for Sm.", "limits": "There is no silicon channel, gate metal or fixed charge, and the layer was put at the interface by hand. The potentials have no explicit long-range electrostatics. PET-MAD's energies favour large dipoles more than r²SCAN's do, so it probably exaggerates differences between layers. The slab's free faces can set its gap. The melt's height is fixed by an assumed volume for each oxide, which the added thickness mostly repeats.", "note": "This is one small glass. Its step scatters from glass to glass by 0.6 to 1.2 V, depending on the layer, so only the mean of many is a prediction. A state's shares are of its weight inside VASP's PAW spheres, and another division would give other shares.", "caution": "Some of these results are doubtful; see the notes after them.", "zero_of_the_shifts": "The blank only adds HfO₂ to HfO₂, which should shift nothing, yet its vacuum step lies 0.21 ± 0.05 V from that of the stack with no layer, for an unknown cause. So the zero of these shifts is unsure by about that much, and those from the blank were mostly more negative than the measured ones.", "threshold_shift_of_all_cells_V": {"mean": -0.301, "standard_error": 0.076, "cells": 128, "mean_from_the_stack_with_no_layer": -0.088}, "r2SCAN": {"vacuum_step_hafnia_less_silica_eV": -2.001, "slab_gap_eV": 4.033, "highest_filled_state_shares": {"O": 0.96, "Si": 0.01, "Hf": 0.01, "Sm": 0.02, "Gd": 0.0}, "lowest_empty_state_shares": {"O": 0.15, "Si": 0.0, "Hf": 0.85, "Sm": 0.0, "Gd": 0.0}, "threshold_shift_V": 0.627, "largest_force_left_eV_per_angstrom": 0.062, "dopants": {"Gd": {"effective_coordination_number": 4.41, "oxygen_bond_angstrom": 2.264, "share_of_its_oxygens_on_Si": 0.89, "share_of_its_oxygens_on_Hf": 0.33}, "Sm": {"effective_coordination_number": 5.47, "oxygen_bond_angstrom": 2.334, "share_of_its_oxygens_on_Si": 0.64, "share_of_its_oxygens_on_Hf": 0.45}}, "Si_O_Si_bridges": 39, "oxygens_on_one_Si": 18, "O_O_bonds": 0}, "structure_from_the_learned_potentials": {"cell_angstrom": [10.5, 10.5, 28.0], "elements": "O O O O Si O Si O O O O O Si O O Si Si Si O Si Si O O O Si O Si O O Si O O O Si O O O O O Si Si O O Si O O O O O Si Si O O O O O O Si Si O Si O O O Si Si O O Si O O Si O Hf Hf O O O O O O O O O O O O Hf O O Hf Hf O O O Hf Hf O O Hf O Hf Hf O Hf Hf Hf Hf O O Hf O Hf O O O O O O O O O O Hf O O O O Hf Hf Hf Hf O O O O Hf O Hf O O Hf O O O Sm Sm O O O Gd O Gd O", "tags": "0100111100100001010001101111000100100000111011001000101111110001101011012121122222111221122212221112111211211122221211112111212221121222222121111111111111", "positions_angstrom": [[7.958, 3.794, 7.738], [7.846, 0.709, 10.111], [5.118, 6.359, 5.438], [9.864, 5.05, 6.187], [2.946, 9.632, 9.675], [0.764, 2.84, 9.852], [0.62, 6.851, 16.369], [9.161, 1.943, 12.189], [9.252, 0.925, 7.889], [0.346, 1.408, 5.756], [4.827, 4.086, 12.051], [6.62, 9.999, 7.752], [1.799, 3.466, 8.7], [5.679, 4.941, 7.527], [5.818, 0.955, 5.579], [0.507, 6.926, 11.952], [1.825, 1.175, 6.434], [3.855, 2.723, 15.494], [1.164, 7.209, 6.645], [4.845, 2.131, 6.13], [5.746, 4.946, 5.894], [6.343, 3.709, 9.804], [6.615, 2.152, 11.901], [1.703, 10.051, 6.44], [0.976, 1.37, 10.556], [4.222, 4.075, 14.747], [8.114, 6.182, 11.891], [7.304, 4.752, 12.033], [5.318, 7.782, 7.768], [0.31, 5.913, 7.219], [3.46, 8.271, 6.093], [9.857, 0.467, 18.709], [8.858, 8.914, 8.918], [5.643, 9.071, 8.701], [3.3, 8.662, 10.922], [2.117, 8.838, 8.518], [7.311, 4.863, 5.429], [4.976, 3.59, 5.378], [1.847, 2.175, 7.722], [2.095, 8.552, 6.92], [9.373, 7.473, 9.504], [0.094, 0.584, 14.063], [10.338, 0.291, 10.189], [9.296, 1.217, 6.26], [7.597, 6.917, 13.25], [3.07, 3.857, 9.579], [4.357, 10.012, 9.019], [9.771, 6.56, 8.244], [8.154, 6.814, 10.41], [6.4, 3.652, 8.211], [5.002, 7.804, 6.168], [8.697, 2.614, 5.684], [0.186, 7.446, 10.434], [8.28, 0.032, 5.71], [9.684, 5.889, 12.327], [1.22, 1.942, 12.11], [5.907, 8.591, 10.266], [9.031, 0.043, 9.232], [7.846, 1.092, 11.712], [1.746, 5.926, 12.047], [6.719, 10.214, 6.115], [3.318, 1.574, 5.856], [5.481, 2.404, 7.64], [10.396, 3.366, 14.006], [10.429, 1.949, 13.225], [8.514, 4.124, 6.242], [2.32, 0.55, 10.172], [6.064, 8.851, 5.49], [6.223, 3.632, 11.399], [4.937, 6.914, 12.156], [1.253, 4.799, 7.951], [4.809, 8.376, 11.537], [6.218, 2.418, 20.799], [9.259, 9.308, 17.701], [7.683, 2.416, 22.191], [2.391, 0.791, 18.489], [10.181, 2.754, 16.846], [0.965, 5.918, 20.802], [0.965, 9.423, 20.798], [0.968, 2.421, 20.808], [8.941, 9.431, 20.601], [3.729, 7.672, 22.557], [2.593, 2.938, 16.563], [4.972, 9.434, 12.812], [10.197, 4.206, 18.985], [6.535, 4.164, 22.621], [3.692, 9.432, 20.602], [4.189, 9.88, 14.613], [7.784, 10.26, 12.558], [3.727, 4.17, 22.568], [5.105, 7.666, 21.092], [7.688, 5.915, 22.19], [4.82, 7.69, 18.945], [1.29, 7.671, 22.61], [8.943, 2.419, 20.609], [5.099, 0.668, 21.091], [6.156, 4.457, 17.115], [6.076, 0.039, 15.24], [9.012, 9.25, 15.618], [10.349, 0.671, 21.093], [4.948, 0.743, 18.912], [5.747, 7.745, 17.099], [3.217, 9.501, 18.598], [6.54, 7.666, 22.617], [3.335, 6.073, 18.541], [6.078, 0.473, 17.164], [7.688, 9.42, 22.187], [3.582, 2.434, 18.503], [7.662, 1.505, 17.339], [4.938, 4.12, 18.912], [2.437, 5.918, 22.187], [6.215, 9.418, 20.802], [2.436, 2.42, 22.196], [8.975, 4.17, 22.564], [7.175, 6.378, 17.555], [1.283, 0.668, 22.62], [7.707, 4.011, 18.312], [7.092, 4.719, 15.321], [2.287, 7.758, 18.733], [4.688, 5.931, 16.995], [8.974, 0.668, 22.566], [9.975, 5.661, 16.828], [2.368, 9.193, 14.766], [8.797, 5.782, 18.557], [6.532, 0.668, 22.616], [2.363, 4.163, 18.8], [3.725, 0.671, 22.564], [1.287, 4.172, 22.622], [10.352, 7.671, 21.089], [9.056, 2.347, 18.386], [0.413, 9.161, 14.549], [10.351, 4.168, 21.096], [9.582, 7.648, 18.804], [8.942, 5.921, 20.605], [8.979, 7.672, 22.558], [3.695, 5.916, 20.605], [2.436, 9.423, 22.186], [3.692, 2.423, 20.61], [5.1, 4.165, 21.096], [4.376, 9.458, 16.907], [6.216, 5.914, 20.805], [1.026, 4.072, 17.31], [7.15, 9.236, 17.633], [3.7, 1.341, 14.693], [5.015, 2.481, 16.76], [5.521, 5.697, 13.811], [7.325, 9.04, 14.144], [0.538, 8.421, 16.763], [1.903, 5.956, 16.85], [5.582, 7.789, 15.09], [2.684, 4.069, 11.64], [0.351, 8.31, 12.777], [9.217, 5.082, 14.522], [0.243, 6.811, 14.812]]}, "structure_after_r2SCAN": {"cell_angstrom": [10.5, 10.5, 28.0], "elements": "O O O O Si O Si O O O O O Si O O Si Si Si O Si Si O O O Si O Si O O Si O O O Si O O O O O Si Si O O Si O O O O O Si Si O O O O O O Si Si O Si O O O Si Si O O Si O O Si O Hf Hf O O O O O O O O O O O O Hf O O Hf Hf O O O Hf Hf O O Hf O Hf Hf O Hf Hf Hf Hf O O Hf O Hf O O O O O O O O O O Hf O O O O Hf Hf Hf Hf O O O O Hf O Hf O O Hf O O O Sm Sm O O O Gd O Gd O", "tags": "0100111100100001010001101111000100100000111011001000101111110001101011012121122222111221122212221112111211211122221211112111212221121222222121111111111111", "positions_angstrom": [[7.958, 3.794, 7.738], [7.888, 0.753, 10.092], [5.118, 6.359, 5.438], [9.864, 5.05, 6.187], [2.963, 9.589, 9.68], [0.797, 2.812, 9.876], [0.636, 6.591, 16.245], [9.2, 1.868, 12.282], [9.252, 0.925, 7.889], [0.346, 1.408, 5.756], [4.854, 3.964, 11.989], [6.62, 9.999, 7.752], [1.799, 3.466, 8.7], [5.679, 4.941, 7.527], [5.818, 0.955, 5.579], [0.512, 6.862, 11.91], [1.825, 1.175, 6.434], [3.819, 2.379, 15.333], [1.164, 7.209, 6.645], [4.845, 2.131, 6.13], [5.746, 4.946, 5.894], [6.374, 3.619, 9.794], [6.654, 2.054, 11.94], [1.703, 10.051, 6.44], [1.005, 1.323, 10.546], [4.059, 3.728, 14.536], [8.145, 6.043, 11.821], [7.379, 4.598, 11.974], [5.318, 7.782, 7.768], [0.31, 5.913, 7.219], [3.46, 8.271, 6.093], [9.888, 0.186, 18.64], [8.858, 8.914, 8.918], [5.643, 9.071, 8.701], [3.34, 8.577, 10.889], [2.117, 8.838, 8.518], [7.311, 4.863, 5.429], [4.976, 3.59, 5.378], [1.847, 2.175, 7.722], [2.095, 8.552, 6.92], [9.372, 7.47, 9.496], [0.2, 0.435, 14.069], [10.359, 0.259, 10.176], [9.296, 1.217, 6.26], [7.663, 6.69, 13.241], [3.078, 3.846, 9.576], [4.357, 10.012, 9.019], [9.771, 6.56, 8.244], [8.159, 6.782, 10.395], [6.4, 3.652, 8.211], [5.002, 7.804, 6.168], [8.697, 2.614, 5.684], [0.194, 7.439, 10.416], [8.28, 0.032, 5.71], [9.734, 5.749, 12.2], [1.255, 1.846, 12.11], [5.95, 8.562, 10.23], [9.045, 0.038, 9.22], [7.906, 1.036, 11.706], [1.799, 5.925, 12.026], [6.719, 10.214, 6.115], [3.318, 1.574, 5.856], [5.481, 2.404, 7.64], [10.538, 3.232, 14.059], [10.516, 1.814, 13.259], [8.514, 4.124, 6.242], [2.346, 0.5, 10.189], [6.064, 8.851, 5.49], [6.258, 3.51, 11.376], [5.016, 6.749, 11.995], [1.253, 4.799, 7.951], [4.859, 8.239, 11.456], [6.181, 2.087, 20.594], [9.254, 9.036, 17.651], [7.646, 2.085, 21.986], [2.384, 0.441, 18.314], [10.219, 2.362, 16.717], [0.928, 5.588, 20.597], [0.929, 9.092, 20.593], [0.931, 2.091, 20.603], [8.904, 9.101, 20.396], [3.692, 7.341, 22.352], [2.569, 2.571, 16.413], [5.055, 9.233, 12.761], [10.199, 3.892, 18.787], [6.498, 3.833, 22.416], [3.656, 9.102, 20.397], [4.231, 9.53, 14.55], [7.883, 10.139, 12.436], [3.691, 3.839, 22.363], [5.068, 7.336, 20.887], [7.651, 5.584, 21.985], [4.803, 7.35, 18.77], [1.254, 7.34, 22.405], [8.907, 2.088, 20.404], [5.062, 0.338, 20.886], [6.148, 4.136, 16.992], [6.07, -0.172, 15.148], [9.106, 9.124, 15.61], [10.312, 0.341, 20.888], [4.92, 0.444, 18.752], [5.759, 7.438, 16.985], [3.181, 9.143, 18.418], [6.504, 7.336, 22.412], [3.331, 5.703, 18.333], [6.077, 0.166, 17.058], [7.651, 9.089, 21.982], [3.534, 2.09, 18.313], [7.678, 1.146, 17.259], [4.899, 3.826, 18.731], [2.401, 5.588, 21.982], [6.178, 9.087, 20.597], [2.399, 2.089, 21.991], [8.938, 3.84, 22.36], [7.165, 6.063, 17.431], [1.247, 0.338, 22.415], [7.723, 3.69, 18.131], [7.046, 4.435, 15.215], [2.3, 7.385, 18.569], [4.7, 5.618, 16.778], [8.938, 0.337, 22.361], [9.984, 5.371, 16.663], [2.409, 8.85, 14.726], [8.805, 5.458, 18.368], [6.495, 0.338, 22.411], [2.336, 3.83, 18.576], [3.689, 0.341, 22.359], [1.25, 3.842, 22.417], [10.316, 7.34, 20.884], [9.071, 2.041, 18.234], [0.47, 9.001, 14.541], [10.315, 3.837, 20.891], [9.584, 7.313, 18.659], [8.905, 5.59, 20.4], [8.943, 7.342, 22.353], [3.658, 5.585, 20.4], [2.4, 9.092, 21.981], [3.656, 2.093, 20.405], [5.063, 3.834, 20.891], [4.41, 9.152, 16.802], [6.18, 5.584, 20.6], [1.008, 3.742, 17.076], [7.152, 8.912, 17.495], [3.683, 0.964, 14.602], [5.004, 2.196, 16.599], [5.426, 5.51, 13.786], [7.418, 8.88, 14.04], [0.566, 8.147, 16.716], [1.911, 5.642, 16.653], [5.531, 7.614, 14.995], [2.681, 3.993, 11.66], [0.263, 8.219, 12.771], [9.172, 4.899, 14.374], [0.202, 6.64, 14.706]]}, "notes_on_the_results": {"known_limit": "Where our DFT code holds a lanthanide's 4f shell in the core, it uses pslibrary's PAW files with an added f projector. That projector was set by agreement with VASP, so a repeat in VASP isn't wholly independent. "}, "run_times": ["melt and quench of 2 cells with the learned potential PET-MAD, 64 runs (154 atoms): 2,703 to 4,880 s each on 4 vCPUs (AMD EPYC).", "r²SCAN relaxation in VASP, 128 runs (154 atoms): 825 to 3,685 s each on 16 vCPUs (AMD EPYC, Intel Xeon).", "HSE06 single point in VASP, 4 runs (154 atoms): 1,452 to 1,565 s each on 16 vCPUs (AMD EPYC)."]}